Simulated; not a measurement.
{"series": "Wet etching of Ge(GeH₃)₃–H, with 3 further water molecules", "what_changes": "the etchant", "about": "These values are gathered from the members' own records, and the series may have further members that aren't given here. A pair of members is compared in the methods that have both. The methods disagree on it if two put it in opposite orders, each by more than any stated margin, and it's otherwise too close to tell if one is within that margin. Signs are counted likewise. A percentage is null where the mean size is within the margin. Agreement between methods doesn't show that they're right.", "quantities": [{"quantity": "the free-energy barrier at 25 °C, in kJ/mol, as the largest rise from the separate reactants, their complex or an intermediate", "methods_and_checks": ["Each cluster is a free molecule, whose name gives the bond that breaks after a dash, or as atoms 1 and 2 of its SMILES, and one step's rate isn't a film's etch rate. The functionals' values are def2-TZVPD single points by PySCF 2.15.1, in SMD water unless another continuum is named, on B3LYP-D4's structures, which a learned potential proposed, and with B3LYP-D4's vibrations. Any CCSD(T) is Psi4 1.11's DLPNO, with MP2's correction to the basis limit and ωB97M-V's solvation. The separate reactants are the cluster alone, and the etchant with its waters, each at 1 mol/L but for water, which is pure. Every method's barrier is along the path whose top is the lowest found by ωB97M-V, though it may start from a minimum beside that path, and every method's highest free energy is on that same path, which needn't be the lowest by the other methods. These calculations missed their check against measurements. ωB97M-V's barriers are 13 kJ/mol (17%) off on average for molecules in water, and order 49 of 53 clearly different pairs rightly, but its differences are about as far off as the measured ones are large. Against films' etch rates it's 27 kJ/mol (30%) off for Si, Ge and their compounds, and 44 (54%) too low for metals' oxides. It orders only 24 of 35 clear pairs of films rightly, and wrongly makes nitride faster than silica in dilute HF, and Ge slower than Si in H₂O₂.", {"for": ["OH⁻", "H₃O⁺ (hydrolysis)", "water, helped by H₃PO₄", "water, helped by NH₃", "OH⁻ with N(CH₃)₄⁺"], "about": "Water's own path also runs in such a bath, so a barrier above water's doesn't mean that this etchant slows the step."}, {"for": ["HF with H₃O⁺", "F⁻ with NH₄⁺", "HF₂⁻ with NH₄⁺", "OH⁻ with N(CH₃)₄⁺", "H₂O₂ with HF, as an oxidant", "H₂O₂ with F⁻, as an oxidant", "H₂O₂ with NH₃, as an oxidant", "H₂O₂ with HCl, as an oxidant", "peracetic acid with HF, as an oxidant", "H₂SO₅, as an oxidant"], "about": "The etchant's parts start together, and the cost of bringing them together from a dilute bath is left out."}, {"for": ["H₂O₂, as an oxidant", "HO₂⁻, as an oxidant", "peracetic acid, as an oxidant", "H₂O₂ with HF, as an oxidant", "H₂O₂ with F⁻, as an oxidant", "H₂O₂ with NH₃, as an oxidant", "H₂O₂ with HCl, as an oxidant", "peracetic acid with HF, as an oxidant", "H₂SO₅, as an oxidant"], "about": "In our oxidations by peroxides, ωB97M-V is on average 14 kJ/mol (about 12% of the barrier) above CCSD(T) at 100 highest saddles whose O–O is over 1.7 Å, by up to 49, but on average level with it at 292 shorter ones. So a barrier with a long O–O is probably too high, and its choice between two mechanisms with unlike O–O lengths is unreliable."}, {"for": ["H₂O₂, as an oxidant", "HO₂⁻, as an oxidant", "peracetic acid, as an oxidant", "H₂O₂ with HF, as an oxidant", "H₂O₂ with F⁻, as an oxidant", "H₂O₂ with NH₃, as an oxidant", "H₂O₂ with HCl, as an oxidant", "peracetic acid with HF, as an oxidant", "H₂SO₅, as an oxidant", "ClO⁻, as an oxidant"], "about": "The products' complex is the lowest oxidised form that was found, which may lie further steps beyond the last saddle."}, {"for": ["ClO⁻, as an oxidant"], "about": "The search sought only the transfer of the oxidant's O, and not of its Cl, which may be much faster."}], "members": [{"member": "water", "note": "Direct.", "ωB97M-V": 197.5, "PBE0-D3(BJ)": 188.5, "r²SCAN-D4": 177.2, "LC-ωPBE-D3(BJ)": 199.7, "ωB97M-V in C-PCM": 211.3}, {"member": "OH⁻", "note": "Direct. Its record lists a doubt.", "ωB97M-V": 128.1, "PBE0-D3(BJ)": 130.8, "r²SCAN-D4": 126.8, "LC-ωPBE-D3(BJ)": 136.2, "ωB97M-V in C-PCM": 136.8}, {"member": "H₃O⁺ (hydrolysis)", "note": "Direct.", "ωB97M-V": 143.2, "PBE0-D3(BJ)": 142.3, "r²SCAN-D4": 134.6, "LC-ωPBE-D3(BJ)": 149.6, "ωB97M-V in C-PCM": 156.3}, {"member": "HF", "note": "Direct.", "ωB97M-V": 148.5, "PBE0-D3(BJ)": 144.3, "r²SCAN-D4": 134.0, "LC-ωPBE-D3(BJ)": 150.2, "ωB97M-V in C-PCM": 172.9}, {"member": "F⁻", "note": "Direct.", "ωB97M-V": 178.2, "PBE0-D3(BJ)": 169.3, "r²SCAN-D4": 157.9, "LC-ωPBE-D3(BJ)": 183.6, "ωB97M-V in C-PCM": 177.0}, {"member": "HF₂⁻", "note": "Direct.", "ωB97M-V": 144.9, "PBE0-D3(BJ)": 143.4, "r²SCAN-D4": 129.0, "LC-ωPBE-D3(BJ)": 153.0, "ωB97M-V in C-PCM": 145.7}, {"member": "HF with H₃O⁺", "note": "Direct. Its zero leaves out the coming together of HF and H₃O⁺ from a dilute bath, whose free energy is +21 kJ/mol by ωB97M-V at 1 mol/L, from three waters round each.", "ωB97M-V": 130.0, "PBE0-D3(BJ)": 131.7, "r²SCAN-D4": 124.2, "LC-ωPBE-D3(BJ)": 136.2, "ωB97M-V in C-PCM": 143.6}, {"member": "F⁻ with NH₄⁺", "note": "Direct. Its zero leaves out the coming together of F⁻ and NH₄⁺ from a dilute bath, whose free energy is −6 kJ/mol by ωB97M-V at 1 mol/L, from three waters round each.", "ωB97M-V": 162.0, "PBE0-D3(BJ)": 154.1, "r²SCAN-D4": 144.7, "LC-ωPBE-D3(BJ)": 169.6, "ωB97M-V in C-PCM": 164.2}, {"member": "HF₂⁻ with NH₄⁺", "note": "Direct. Its zero leaves out the coming together of HF₂⁻ and NH₄⁺ from a dilute bath, whose free energy is +11 kJ/mol by ωB97M-V at 1 mol/L, from three waters round each.", "ωB97M-V": 132.8, "PBE0-D3(BJ)": 132.7, "r²SCAN-D4": 121.2, "LC-ωPBE-D3(BJ)": 135.9, "ωB97M-V in C-PCM": 147.2}, {"member": "water, helped by H₃PO₄", "note": "Direct.", "ωB97M-V": 156.7, "PBE0-D3(BJ)": 150.6, "r²SCAN-D4": 142.9, "LC-ωPBE-D3(BJ)": 157.2, "ωB97M-V in C-PCM": 174.3}, {"member": "water, helped by NH₃", "note": "Direct.", "ωB97M-V": 150.2, "PBE0-D3(BJ)": 136.1, "r²SCAN-D4": 126.9, "LC-ωPBE-D3(BJ)": 146.9, "ωB97M-V in C-PCM": 159.2}, {"member": "OH⁻ with N(CH₃)₄⁺", "note": "Direct. Its zero leaves out the coming together of C₄H₁₂N⁺ and OH⁻ from a dilute bath, whose free energy is +6 kJ/mol by ωB97M-V at 1 mol/L, from three waters round each.", "ωB97M-V": 113.8, "PBE0-D3(BJ)": 112.4, "r²SCAN-D4": 114.9, "LC-ωPBE-D3(BJ)": 117.3, "ωB97M-V in C-PCM": 120.5}, {"member": "NH₂O⁻", "note": "Direct. Its record lists a doubt.", "ωB97M-V": 130.9, "PBE0-D3(BJ)": 127.8, "r²SCAN-D4": 118.3, "LC-ωPBE-D3(BJ)": 134.6, "ωB97M-V in C-PCM": 134.5}, {"member": "H₂O₂, as an oxidant", "note": "Oxidation in one step. Its record lists a doubt.", "ωB97M-V": 152.2, "PBE0-D3(BJ)": 116.6, "r²SCAN-D4": 79.2, "LC-ωPBE-D3(BJ)": 173.3, "ωB97M-V in C-PCM": 164.3}, {"member": "HO₂⁻, as an oxidant", "note": "Oxidation in one step.", "ωB97M-V": 141.0, "PBE0-D3(BJ)": 116.1, "r²SCAN-D4": 80.6, "LC-ωPBE-D3(BJ)": 166.3, "ωB97M-V in C-PCM": 148.2}, {"member": "peracetic acid, as an oxidant", "note": "Oxidation in one step. Its record lists a doubt.", "ωB97M-V": 117.7, "PBE0-D3(BJ)": 89.2, "r²SCAN-D4": 58.3, "LC-ωPBE-D3(BJ)": 135.0, "ωB97M-V in C-PCM": 137.2}, {"member": "H₂O₂ with HF, as an oxidant", "note": "Oxidation in one step. Its zero leaves out the coming together of HF and H₂O₂ from a dilute bath, whose free energy is +10 kJ/mol by ωB97M-V at 1 mol/L, from three waters round each. Its record lists a doubt.", "ωB97M-V": 139.7, "PBE0-D3(BJ)": 108.6, "r²SCAN-D4": 74.0, "LC-ωPBE-D3(BJ)": 157.4, "ωB97M-V in C-PCM": 155.9}, {"member": "H₂O₂ with F⁻, as an oxidant", "note": "Oxidation in one step. Its zero leaves out the coming together of F⁻ and H₂O₂ from a dilute bath, whose free energy is −6 kJ/mol by ωB97M-V at 1 mol/L, from three waters round each. Its record lists a doubt.", "ωB97M-V": 173.2, "PBE0-D3(BJ)": 139.4, "r²SCAN-D4": 99.6, "LC-ωPBE-D3(BJ)": 198.8, "ωB97M-V in C-PCM": 175.9}, {"member": "H₂O₂ with NH₃, as an oxidant", "note": "Oxidation in one step. Its zero leaves out the coming together of NH₃ and H₂O₂ from a dilute bath, whose free energy is +3 kJ/mol by ωB97M-V at 1 mol/L, from three waters round each.", "ωB97M-V": 146.7, "PBE0-D3(BJ)": 120.0, "r²SCAN-D4": 86.4, "LC-ωPBE-D3(BJ)": 165.1, "ωB97M-V in C-PCM": 170.7}, {"member": "H₂O₂ with HCl, as an oxidant", "note": "Oxidation in one step. Its zero leaves out the coming together of Cl⁻, H₃O⁺ and H₂O₂ from a dilute bath, whose free energy is +42 kJ/mol by ωB97M-V at 1 mol/L, from three waters round each.", "ωB97M-V": 123.1, "PBE0-D3(BJ)": 102.5, "r²SCAN-D4": 73.0, "LC-ωPBE-D3(BJ)": 142.1, "ωB97M-V in C-PCM": 136.9}, {"member": "peracetic acid with HF, as an oxidant", "note": "Oxidation in one step. Its zero leaves out the coming together of C₂H₄O₃ and HF from a dilute bath, whose free energy is +7 kJ/mol by ωB97M-V at 1 mol/L, from three waters round each. Its record lists a doubt.", "ωB97M-V": 117.0, "PBE0-D3(BJ)": 86.9, "r²SCAN-D4": 58.6, "LC-ωPBE-D3(BJ)": 131.6, "ωB97M-V in C-PCM": 136.6}, {"member": "H₂SO₅, as an oxidant", "note": "Oxidation in one step. Its zero leaves out the coming together of HSO₅⁻ and H₃O⁺ from a dilute bath, whose free energy is +20 kJ/mol by ωB97M-V at 1 mol/L, from three waters round each. Its record lists a doubt.", "ωB97M-V": 114.9, "PBE0-D3(BJ)": 82.2, "r²SCAN-D4": 55.2, "LC-ωPBE-D3(BJ)": 126.0, "ωB97M-V in C-PCM": 148.4}, {"member": "ClO⁻, as an oxidant", "note": "Oxidation in one step. Its record lists a doubt.", "ωB97M-V": 108.9, "PBE0-D3(BJ)": 84.4, "r²SCAN-D4": 58.5, "LC-ωPBE-D3(BJ)": 130.0, "ωB97M-V in C-PCM": 115.6}], "agreement": {"margin": 4.0, "all methods": {"on_each_member's_sign": {"agree": 23, "disagree": 0}, "on_each_pair's_order": {"agree": 139, "disagree": 74, "too_close_to_tell": 40}}, "PBE0-D3(BJ) against ωB97M-V": {"on_each_member's_sign": {"agree": 23, "disagree": 0}, "on_each_pair's_order": {"agree": 191, "disagree": 24, "too_close_to_tell": 38}, "mean_difference": -14.8, "mean_absolute_difference_as_percent_of_the_mean_size": 10.8, "mean_absolute_difference_in_changes_between_members_as_percent_of_their_mean_size": 61.1}, "r²SCAN-D4 against ωB97M-V": {"on_each_member's_sign": {"agree": 23, "disagree": 0}, "on_each_pair's_order": {"agree": 180, "disagree": 37, "too_close_to_tell": 36}, "mean_difference": -33.7, "mean_absolute_difference_as_percent_of_the_mean_size": 23.9, "mean_absolute_difference_in_changes_between_members_as_percent_of_their_mean_size": 115.0}, "LC-ωPBE-D3(BJ) against ωB97M-V": {"on_each_member's_sign": {"agree": 23, "disagree": 0}, "on_each_pair's_order": {"agree": 199, "disagree": 15, "too_close_to_tell": 39}, "mean_difference": 10.6, "mean_absolute_difference_as_percent_of_the_mean_size": 7.7, "mean_absolute_difference_in_changes_between_members_as_percent_of_their_mean_size": 38.8}, "ωB97M-V in C-PCM against ωB97M-V": {"on_each_member's_sign": {"agree": 23, "disagree": 0}, "on_each_pair's_order": {"agree": 197, "disagree": 9, "too_close_to_tell": 47}, "mean_difference": 12.3, "mean_absolute_difference_as_percent_of_the_mean_size": 8.7, "mean_absolute_difference_in_changes_between_members_as_percent_of_their_mean_size": 38.3}}}, {"quantity": "the path's highest free energy above the separate reactants at 25 °C, in kJ/mol", "methods_and_checks": ["Each cluster is a free molecule, whose name gives the bond that breaks after a dash, or as atoms 1 and 2 of its SMILES, and one step's rate isn't a film's etch rate. The functionals' values are def2-TZVPD single points by PySCF 2.15.1, in SMD water unless another continuum is named, on B3LYP-D4's structures, which a learned potential proposed, and with B3LYP-D4's vibrations. Any CCSD(T) is Psi4 1.11's DLPNO, with MP2's correction to the basis limit and ωB97M-V's solvation. The separate reactants are the cluster alone, and the etchant with its waters, each at 1 mol/L but for water, which is pure. Every method's barrier is along the path whose top is the lowest found by ωB97M-V, though it may start from a minimum beside that path, and every method's highest free energy is on that same path, which needn't be the lowest by the other methods. These calculations missed their check against measurements. ωB97M-V's barriers are 13 kJ/mol (17%) off on average for molecules in water, and order 49 of 53 clearly different pairs rightly, but its differences are about as far off as the measured ones are large. Against films' etch rates it's 27 kJ/mol (30%) off for Si, Ge and their compounds, and 44 (54%) too low for metals' oxides. It orders only 24 of 35 clear pairs of films rightly, and wrongly makes nitride faster than silica in dilute HF, and Ge slower than Si in H₂O₂.", {"for": ["OH⁻", "H₃O⁺ (hydrolysis)", "water, helped by H₃PO₄", "water, helped by NH₃", "OH⁻ with N(CH₃)₄⁺"], "about": "Water's own path also runs in such a bath, so a barrier above water's doesn't mean that this etchant slows the step."}, {"for": ["HF with H₃O⁺", "F⁻ with NH₄⁺", "HF₂⁻ with NH₄⁺", "OH⁻ with N(CH₃)₄⁺", "H₂O₂ with HF, as an oxidant", "H₂O₂ with F⁻, as an oxidant", "H₂O₂ with NH₃, as an oxidant", "H₂O₂ with HCl, as an oxidant", "peracetic acid with HF, as an oxidant", "H₂SO₅, as an oxidant"], "about": "The etchant's parts start together, and the cost of bringing them together from a dilute bath is left out."}, {"for": ["H₂O₂, as an oxidant", "HO₂⁻, as an oxidant", "peracetic acid, as an oxidant", "H₂O₂ with HF, as an oxidant", "H₂O₂ with F⁻, as an oxidant", "H₂O₂ with NH₃, as an oxidant", "H₂O₂ with HCl, as an oxidant", "peracetic acid with HF, as an oxidant", "H₂SO₅, as an oxidant"], "about": "In our oxidations by peroxides, ωB97M-V is on average 14 kJ/mol (about 12% of the barrier) above CCSD(T) at 100 highest saddles whose O–O is over 1.7 Å, by up to 49, but on average level with it at 292 shorter ones. So a barrier with a long O–O is probably too high, and its choice between two mechanisms with unlike O–O lengths is unreliable."}, {"for": ["H₂O₂, as an oxidant", "HO₂⁻, as an oxidant", "peracetic acid, as an oxidant", "H₂O₂ with HF, as an oxidant", "H₂O₂ with F⁻, as an oxidant", "H₂O₂ with NH₃, as an oxidant", "H₂O₂ with HCl, as an oxidant", "peracetic acid with HF, as an oxidant", "H₂SO₅, as an oxidant", "ClO⁻, as an oxidant"], "about": "The products' complex is the lowest oxidised form that was found, which may lie further steps beyond the last saddle."}, {"for": ["ClO⁻, as an oxidant"], "about": "The search sought only the transfer of the oxidant's O, and not of its Cl, which may be much faster."}], "members": [{"member": "water", "ωB97M-V": 197.5, "PBE0-D3(BJ)": 188.5, "r²SCAN-D4": 177.2, "LC-ωPBE-D3(BJ)": 199.7, "ωB97M-V in C-PCM": 211.3}, {"member": "OH⁻", "ωB97M-V": 128.1, "PBE0-D3(BJ)": 130.8, "r²SCAN-D4": 126.8, "LC-ωPBE-D3(BJ)": 136.2, "ωB97M-V in C-PCM": 136.8}, {"member": "H₃O⁺ (hydrolysis)", "ωB97M-V": 143.2, "PBE0-D3(BJ)": 142.3, "r²SCAN-D4": 134.6, "LC-ωPBE-D3(BJ)": 149.6, "ωB97M-V in C-PCM": 156.3}, {"member": "HF", "ωB97M-V": 148.5, "PBE0-D3(BJ)": 144.3, "r²SCAN-D4": 134.0, "LC-ωPBE-D3(BJ)": 150.2, "ωB97M-V in C-PCM": 172.9}, {"member": "F⁻", "ωB97M-V": 178.2, "PBE0-D3(BJ)": 169.3, "r²SCAN-D4": 157.9, "LC-ωPBE-D3(BJ)": 183.6, "ωB97M-V in C-PCM": 177.0}, {"member": "HF₂⁻", "ωB97M-V": 144.9, "PBE0-D3(BJ)": 143.4, "r²SCAN-D4": 129.0, "LC-ωPBE-D3(BJ)": 153.0, "ωB97M-V in C-PCM": 145.7}, {"member": "HF with H₃O⁺", "ωB97M-V": 130.0, "PBE0-D3(BJ)": 131.7, "r²SCAN-D4": 124.2, "LC-ωPBE-D3(BJ)": 136.2, "ωB97M-V in C-PCM": 143.6}, {"member": "F⁻ with NH₄⁺", "ωB97M-V": 162.0, "PBE0-D3(BJ)": 154.1, "r²SCAN-D4": 144.7, "LC-ωPBE-D3(BJ)": 169.6, "ωB97M-V in C-PCM": 164.2}, {"member": "HF₂⁻ with NH₄⁺", "ωB97M-V": 132.8, "PBE0-D3(BJ)": 132.7, "r²SCAN-D4": 121.2, "LC-ωPBE-D3(BJ)": 135.9, "ωB97M-V in C-PCM": 147.2}, {"member": "water, helped by H₃PO₄", "ωB97M-V": 156.7, "PBE0-D3(BJ)": 150.6, "r²SCAN-D4": 142.9, "LC-ωPBE-D3(BJ)": 157.2, "ωB97M-V in C-PCM": 174.3}, {"member": "water, helped by NH₃", "ωB97M-V": 150.2, "PBE0-D3(BJ)": 136.1, "r²SCAN-D4": 126.9, "LC-ωPBE-D3(BJ)": 146.9, "ωB97M-V in C-PCM": 159.2}, {"member": "OH⁻ with N(CH₃)₄⁺", "ωB97M-V": 113.8, "PBE0-D3(BJ)": 112.4, "r²SCAN-D4": 114.9, "LC-ωPBE-D3(BJ)": 117.3, "ωB97M-V in C-PCM": 120.5}, {"member": "NH₂O⁻", "ωB97M-V": 130.9, "PBE0-D3(BJ)": 127.8, "r²SCAN-D4": 118.3, "LC-ωPBE-D3(BJ)": 134.6, "ωB97M-V in C-PCM": 134.5}, {"member": "H₂O₂, as an oxidant", "ωB97M-V": 152.2, "PBE0-D3(BJ)": 116.6, "r²SCAN-D4": 79.2, "LC-ωPBE-D3(BJ)": 173.3, "ωB97M-V in C-PCM": 164.3}, {"member": "HO₂⁻, as an oxidant", "ωB97M-V": 141.0, "PBE0-D3(BJ)": 116.1, "r²SCAN-D4": 80.6, "LC-ωPBE-D3(BJ)": 166.3, "ωB97M-V in C-PCM": 148.2}, {"member": "peracetic acid, as an oxidant", "ωB97M-V": 117.7, "PBE0-D3(BJ)": 89.2, "r²SCAN-D4": 58.3, "LC-ωPBE-D3(BJ)": 135.0, "ωB97M-V in C-PCM": 137.2}, {"member": "H₂O₂ with HF, as an oxidant", "ωB97M-V": 139.7, "PBE0-D3(BJ)": 108.6, "r²SCAN-D4": 74.0, "LC-ωPBE-D3(BJ)": 157.4, "ωB97M-V in C-PCM": 155.9}, {"member": "H₂O₂ with F⁻, as an oxidant", "ωB97M-V": 173.2, "PBE0-D3(BJ)": 139.4, "r²SCAN-D4": 99.6, "LC-ωPBE-D3(BJ)": 198.8, "ωB97M-V in C-PCM": 175.9}, {"member": "H₂O₂ with NH₃, as an oxidant", "ωB97M-V": 146.7, "PBE0-D3(BJ)": 120.0, "r²SCAN-D4": 86.4, "LC-ωPBE-D3(BJ)": 165.1, "ωB97M-V in C-PCM": 170.7}, {"member": "H₂O₂ with HCl, as an oxidant", "ωB97M-V": 123.1, "PBE0-D3(BJ)": 102.5, "r²SCAN-D4": 73.0, "LC-ωPBE-D3(BJ)": 142.1, "ωB97M-V in C-PCM": 136.9}, {"member": "peracetic acid with HF, as an oxidant", "ωB97M-V": 117.0, "PBE0-D3(BJ)": 86.9, "r²SCAN-D4": 58.6, "LC-ωPBE-D3(BJ)": 131.6, "ωB97M-V in C-PCM": 136.6}, {"member": "H₂SO₅, as an oxidant", "ωB97M-V": 114.9, "PBE0-D3(BJ)": 82.2, "r²SCAN-D4": 55.2, "LC-ωPBE-D3(BJ)": 126.0, "ωB97M-V in C-PCM": 148.4}, {"member": "ClO⁻, as an oxidant", "ωB97M-V": 108.9, "PBE0-D3(BJ)": 84.4, "r²SCAN-D4": 58.5, "LC-ωPBE-D3(BJ)": 130.0, "ωB97M-V in C-PCM": 115.6}], "agreement": {"margin": 4.0, "all methods": {"on_each_member's_sign": {"agree": 23, "disagree": 0}, "on_each_pair's_order": {"agree": 139, "disagree": 74, "too_close_to_tell": 40}}, "PBE0-D3(BJ) against ωB97M-V": {"on_each_member's_sign": {"agree": 23, "disagree": 0}, "on_each_pair's_order": {"agree": 191, "disagree": 24, "too_close_to_tell": 38}, "mean_difference": -14.8, "mean_absolute_difference_as_percent_of_the_mean_size": 10.8, "mean_absolute_difference_in_changes_between_members_as_percent_of_their_mean_size": 61.1}, "r²SCAN-D4 against ωB97M-V": {"on_each_member's_sign": {"agree": 23, "disagree": 0}, "on_each_pair's_order": {"agree": 180, "disagree": 37, "too_close_to_tell": 36}, "mean_difference": -33.7, "mean_absolute_difference_as_percent_of_the_mean_size": 23.9, "mean_absolute_difference_in_changes_between_members_as_percent_of_their_mean_size": 115.0}, "LC-ωPBE-D3(BJ) against ωB97M-V": {"on_each_member's_sign": {"agree": 23, "disagree": 0}, "on_each_pair's_order": {"agree": 199, "disagree": 15, "too_close_to_tell": 39}, "mean_difference": 10.6, "mean_absolute_difference_as_percent_of_the_mean_size": 7.7, "mean_absolute_difference_in_changes_between_members_as_percent_of_their_mean_size": 38.8}, "ωB97M-V in C-PCM against ωB97M-V": {"on_each_member's_sign": {"agree": 23, "disagree": 0}, "on_each_pair's_order": {"agree": 197, "disagree": 9, "too_close_to_tell": 47}, "mean_difference": 12.3, "mean_absolute_difference_as_percent_of_the_mean_size": 8.7, "mean_absolute_difference_in_changes_between_members_as_percent_of_their_mean_size": 38.3}}}, {"quantity": "the free energy of the whole reaction with the neutral reagent, between separate molecules with no explicit water at 25 °C, in kJ/mol", "methods_and_checks": ["Each cluster is a free molecule, whose name gives the bond that breaks after a dash, or as atoms 1 and 2 of its SMILES, and one step's rate isn't a film's etch rate. The functionals' values are def2-TZVPD single points by PySCF 2.15.1, in SMD water unless another continuum is named, on B3LYP-D4's structures, which a learned potential proposed, and with B3LYP-D4's vibrations. Any CCSD(T) is Psi4 1.11's DLPNO, with MP2's correction to the basis limit and ωB97M-V's solvation. The separate reactants are the cluster alone, and the etchant with its waters, each at 1 mol/L but for water, which is pure.", "Against eight measured equilibria, ωB97M-V's net reactions are 28 kJ/mol (109%) too favourable for the four in which HF replaces a borate's OH, and 6 (47%) off on average for the rest.", {"for": ["HF"], "about": "Against the NBS tables (Wagman et al., J. Phys. Chem. Ref. Data 11, Suppl. 2, 1982), ωB97M-V in SMD hydrates a lone HF 14 kJ/mol (43%) too weakly, and a water 4 kJ/mol (16%) too strongly, which by itself makes the side with HF too high."}], "members": [{"member": "water", "ωB97M-V": 9.2, "PBE0-D3(BJ)": 14.6, "r²SCAN-D4": 3.7, "LC-ωPBE-D3(BJ)": 13.9, "CCSD(T)": 12.6, "ωB97M-V in C-PCM": 7.8}, {"member": "HF", "ωB97M-V": -24.2, "PBE0-D3(BJ)": -15.7, "r²SCAN-D4": -29.7, "LC-ωPBE-D3(BJ)": -18.0, "CCSD(T)": -15.6, "ωB97M-V in C-PCM": -21.1}, {"member": "H₂O₂, as an oxidant", "ωB97M-V": -348.3, "PBE0-D3(BJ)": -343.7, "r²SCAN-D4": -345.5, "LC-ωPBE-D3(BJ)": -348.1, "CCSD(T)": -357.7, "ωB97M-V in C-PCM": -339.7}, {"member": "peracetic acid, as an oxidant", "ωB97M-V": -351.7, "PBE0-D3(BJ)": -344.7, "r²SCAN-D4": -339.4, "LC-ωPBE-D3(BJ)": -352.5, "CCSD(T)": -358.4, "ωB97M-V in C-PCM": -341.2}, {"member": "H₂SO₅, as an oxidant", "ωB97M-V": -370.5, "PBE0-D3(BJ)": -365.7, "r²SCAN-D4": -360.1, "LC-ωPBE-D3(BJ)": -373.9, "CCSD(T)": -377.6, "ωB97M-V in C-PCM": -361.0}], "agreement": {"margin": 4.0, "all methods": {"on_each_member's_sign": {"agree": 4, "disagree": 0, "too_close_to_tell": 1}, "on_each_pair's_order": {"agree": 9, "disagree": 1}}, "PBE0-D3(BJ) against ωB97M-V": {"on_each_member's_sign": {"agree": 5, "disagree": 0}, "on_each_pair's_order": {"agree": 9, "disagree": 0, "too_close_to_tell": 1}, "mean_difference": 6.06, "mean_absolute_difference_as_percent_of_the_mean_size": 2.7, "mean_absolute_difference_in_changes_between_members_as_percent_of_their_mean_size": 0.9}, "r²SCAN-D4 against ωB97M-V": {"on_each_member's_sign": {"agree": 4, "disagree": 0, "too_close_to_tell": 1}, "on_each_pair's_order": {"agree": 9, "disagree": 0, "too_close_to_tell": 1}, "mean_difference": 2.9, "mean_absolute_difference_as_percent_of_the_mean_size": 3.3, "mean_absolute_difference_in_changes_between_members_as_percent_of_their_mean_size": 4.7}, "LC-ωPBE-D3(BJ) against ωB97M-V": {"on_each_member's_sign": {"agree": 5, "disagree": 0}, "on_each_pair's_order": {"agree": 9, "disagree": 0, "too_close_to_tell": 1}, "mean_difference": 1.38, "mean_absolute_difference_as_percent_of_the_mean_size": 1.4, "mean_absolute_difference_in_changes_between_members_as_percent_of_their_mean_size": 2.3}, "CCSD(T) against ωB97M-V": {"on_each_member's_sign": {"agree": 5, "disagree": 0}, "on_each_pair's_order": {"agree": 9, "disagree": 0, "too_close_to_tell": 1}, "mean_difference": -2.24, "mean_absolute_difference_as_percent_of_the_mean_size": 3.2, "mean_absolute_difference_in_changes_between_members_as_percent_of_their_mean_size": 4.3}, "ωB97M-V in C-PCM against ωB97M-V": {"on_each_member's_sign": {"agree": 5, "disagree": 0}, "on_each_pair's_order": {"agree": 9, "disagree": 0, "too_close_to_tell": 1}, "mean_difference": 6.06, "mean_absolute_difference_as_percent_of_the_mean_size": 3.0, "mean_absolute_difference_in_changes_between_members_as_percent_of_their_mean_size": 2.8}}}]}